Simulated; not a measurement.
{"formula": "MnTeF2", "space_group": "R-3m", "property": "relaxed structure and formation energy", "method": {"name": "r²SCAN+U+rVV10 (U = 1.7 eV on Mn)", "program": "dft", "known_error": "On oxides and halides with a U in our tests, it missed measured formation enthalpies by 0.03 eV per atom and volumes by 2% on average; but in 131 F-rich crystals, r²SCAN+rVV10, mostly without a U, made every volume smaller than the measured one, by 6% on average. Its competing phases and elements may have used any of our builds. Put on one zero, their energies agreed within 0.13 meV per atom in nine of ten, but about one magnetic run in fifty ended in another state."}, "notes": ["A learned potential took the relaxation's first steps, and DFT finished it. No distortion of lower symmetry was looked for, except any that an order of spins or orbitals brings, so the crystal may be unstable against one.", "The values with spin–orbit coupling rest on a further run, with no atom moved and the spins started along c. All the others leave it out.", "The hull is built from a list of measured and predicted phases of these elements, in the same method. Most of those were relaxed by a learned potential and then loosely by DFT, which in a few left the potential's cell as it was.", "The energies of the metals with a U, and of O₂, F₂ and Cl₂, each have a shift that is fitted to measured formation enthalpies.", "In our tests on fluorides of Cr and Co, the method favoured the metal's higher valence by about 0.2 eV per metal atom, which bears on the energy above the hull.", "The states at the Fermi level are averaged over about 0.1 eV.", "The formation energy is relative to Mn's fitted energy, trigonal Te and F₂'s fitted energy.", "Our list of phases has no other structure of this formula, so none was compared.", "r²SCAN+U+rVV10 can choose the wrong magnetic order, or give one to a crystal that really has none."], "caution": "Some of these results are doubtful; see the notes after them.", "structure": {"cell": {"a": 3.231, "c": 27.246}, "sites": [["Mn", "3a", 0, 0, 0], ["Te", "3b", 0, 0, 0.5], ["F", "6c", 0, 0, 0.3698]], "relaxed_in": "r²SCAN+U+rVV10 (U = 1.7 eV on Mn)", "before_relaxation": {"source": "a calculated one from the Alexandria database", "space_group": "R-3m", "cell": {"a": 3.271, "c": 28.787}, "sites": [["Mn", "3a", 0, 0, 0], ["Te", "3b", 0, 0, 0.5], ["F", "6c", 0, 0, 0.3684]]}}, "values": {"formation_energy_eV_per_atom": -1.956, "energy_above_hull_meV_per_atom": 252, "band_gap_eV": 0.0, "states_at_fermi_level_per_eV_per_atom": 0.3, "unenhanced_sommerfeld_coefficient_mJ_per_K2_per_mol_of_atoms": 0.71, "density_g_per_cm3": 4.46, "volume_Å3_per_atom": 20.53, "magnetic_order": "ferromagnetic", "kind_of_order_is_decided_in_this_method": false, "net_moment_μB_per_formula_unit": 5.0, "formation_energy_with_spin_orbit_eV_per_atom": -1.963, "band_gap_with_spin_orbit_eV": 0.0, "states_at_fermi_level_with_spin_orbit_per_eV_per_atom": 0.3, "dimensions_of_bonding": 2, "is_polar": false, "nearest_neighbours_Å": {"Mn–F": 2.11, "Te–Te": 3.23}, "neighbours": {"Mn": "6 F at 2.11 Å [MnF₆ octahedron, angles 80 to 100°]", "Te": "6 Te at 3.23 Å", "F": "3 Mn at 2.11 Å"}, "shortest_distances_of_other_pairs_Å": {"Mn–Mn": 3.23}, "lowest_mixture_of_other_formulas": [{"formula": "MnF2", "space_group": "Pbcn", "share_of_atoms": 0.75, "formation_energy_eV_per_atom": -2.944, "structure_is_from": "the Materials Project"}, {"formula": "Te", "share_of_atoms": 0.25}], "energy_above_that_mixture_meV_per_atom": 252}, "notes_on_the_results": {"notes": ["In a separate calculation of its elastic constants at 0 K, a strain lowered the structure's energy, so it came out mechanically unstable. These values are for it undistorted.", "Through its 6 F, Mn shares edges with 6 Mn. That count leaves out Te.", "The strongest bonds, judged by their lengths, form layers, and the shortest contact between those is Te–F at 3.55 Å.", "The MnF₂ in the mixture lies 3 meV per atom below its usual form, which is in space group P4_2/mnm (COD 9007535).", "The relaxed crystal is itself among the listed phases, one from Alexandria.", "The magnetic order is undecided, since the lowest states are too close to rank with confidence.", "Occupations of the d shells' natural orbitals, out of 1 for each spin, with U = 1.7 eV on Mn: Mn, majority 1.00 × 5 and minority 0.07 × 2, 0.02 × 3.", "The electrons with a U may settle in several states, and this is the lowest that a search found in this cell.", "The crystal comes out as a metal with its U, which suits insulators: a U favours moments, and an order of charges or orbitals that would open a gap can be missed."]}, "run_times": {"relaxation_and_ground_state": ["The learned potential PET-OMat, first guess at the structure, which DFT may not use (4 atoms): 12 s on 4 vCPUs (AMD EPYC).", "r²SCAN+U+rVV10 single point, 8 runs (spin-polarised): from 5 s (4 atoms, 100 k-points, light settings) to 15 s (4 atoms, 1,600 k-points, light settings) on 4 vCPUs, summing to 63 s.", "r²SCAN+U+rVV10 single point, 4 runs (spin-polarised, light settings): from 6 s (8 atoms, 200 k-points) to 24 s (16 atoms, 400 k-points) on 16 vCPUs (AMD EPYC), summing to 48 s.", "r²SCAN+U+rVV10 search for the lowest filling of the orbitals, 2 runs (4 atoms, 49 k-points, spin-polarised, light settings): 7 to 9 s each on 4 vCPUs (AMD EPYC).", "r²SCAN+U+rVV10 relaxation, 4 runs (spin-polarised): from 8 s (4 atoms, 432 k-points, 7 steps) to 21 s (8 atoms, 1,323 k-points, 5 steps) on 16 vCPUs, summing to 56 s.", "r²SCAN+U+rVV10 single point with band energies (4 atoms, 2,646 k-points, bands at 276 k-points, spin-polarised): 15 s on 16 vCPUs (AMD EPYC).", "r²SCAN+U+rVV10 single point with density of states (4 atoms, 2,000 k-points, spin-polarised): 11 s on 16 vCPUs (AMD EPYC).", "r²SCAN+U+rVV10+SOC single point with density of states (4 atoms, 2,000 k-points): 79 s on 16 vCPUs (AMD EPYC).", "Together these used 62 vCPU-minutes."]}}